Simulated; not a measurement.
{"formula": "RbCr5Se8", "space_group": "C2/m", "property": "electronic permittivity and Born charges", "method": {"name": "HSE06 perturbation theory, with the ions held, on the structure from r²SCAN, in its magnetic order", "program": "dft", "known_error": "In our tests of HSE06 on 15 magnetic insulators, beside four in which it gave no value or didn't finish, the electronic permittivity was typically 6% from the measured one, and no crystal's mean error was much over 10%, except in two compounds of Eu, whose values were 20 and 51% too high."}, "notes": ["The indices and the reflectance, at normal incidence, hold well below the gap and above the vibrations, and the polarisability is by Clausius and Mossotti's relation. A single permittivity is a mean over directions, and the single index and the reflectance follow from the mean electronic permittivity. The principal indices are listed lowest first, and the birefringence is their spread.", "Tensors have x along a and y in the plane of a and b, and a Born tensor is that of the atom at its site's listed position, with a row for each direction of the field. An element's sites are numbered in the structure's order.", "The structure's stability wasn't tested in HSE06.", "The remaining notes are on the crystal's structure and ground state.", "r²SCAN can choose the wrong magnetic order, or give one to a crystal that really has none."], "caution": "Some of these results are doubtful; see the notes after them.", "values": {"electronic_permittivity": 9.83, "refractive_index": 3.14, "principal_refractive_indices": [2.935, 3.088, 3.368], "birefringence": 0.433, "reflectance_below_the_gap": 0.267, "electronic_polarisability_Å3_per_formula_unit": 55.0, "electronic_permittivity_tensor": [[9.09, 0, 0.46], [0, 11.3, 0], [0.46, 0, 9.06]], "born_charges_e": [{"site": "Rb", "mean": 1.62, "tensor": [[1.78, 0, -0.11], [0, 1.09, 0], [-0.01, 0, 1.98]]}, {"site": "Cr1", "mean": 2.17, "tensor": [[3.22, 0, -0.02], [0, 2.33, 0], [-0.12, 0, 0.95]]}, {"site": "Cr2", "mean": 2.29, "tensor": [[2.48, 0, -0.21], [0, 3.04, 0], [0.05, 0, 1.35]]}, {"site": "Cr3", "mean": 2.42, "tensor": [[1.24, 0, 0.47], [0, 2.72, 0], [0.54, 0, 3.31]]}, {"site": "Se1", "mean": -1.64, "tensor": [[-2.39, 0, -0.56], [0, -0.89, 0], [-0.77, 0, -1.64]]}, {"site": "Se2", "mean": -2.31, "tensor": [[-1.37, 0, 0.42], [0, -3.45, 0], [0.58, 0, -2.11]]}, {"site": "Se3", "mean": -1.26, "tensor": [[-1.01, 0, -0.17], [0, -1.5, 0], [-0.3, 0, -1.27]]}, {"site": "Se4", "mean": -1.4, "tensor": [[-1.46, 0, 0.12], [0, -1.63, 0], [-0.04, 0, -1.12]]}]}, "structure": {"cell": {"a": 18.975, "b": 3.683, "c": 9.157, "beta": 105.06}, "sites": [["Rb", "2a", 0, 0, 0], ["Cr", "2d", 0, 0.5, 0.5], ["Cr", "4i", 0.1586, 0, 0.4777], ["Cr", "4i", 0.2046, 0, 0.8343], ["Se", "4i", 0.0758, 0, 0.6517], ["Se", "4i", 0.2614, 0, 0.3431], ["Se", "4i", 0.3291, 0, 0.0115], ["Se", "4i", 0.4143, 0, 0.6719]], "relaxed_in": "r²SCAN", "starting_structure": "a calculated one from the Materials Project"}, "ground_state": {"method": "r²SCAN", "program": "dft", "energy_above_hull_meV_per_atom": 0, "magnetic_order": "ferromagnetic"}, "notes_on_the_results": {"notes": ["Those differ slightly, which adds to the error of any difference between the runs, and can by itself fail a check.", "The field's first k-mesh was too coarse, so HSE06's response is from a finer one.", "Where the gap without exact exchange is narrow or closed, as it is here, HSE06's electronic permittivity can be far off.", "The remaining notes are on the crystal's structure and ground state.", "The gap depends on the magnetic order: on the k-points of the final runs in r²SCAN, an order with opposed spins at +2.3 meV per Cr has a gap about 0.4 eV wider than the given order's.", "Without a U, the gap in r²SCAN of a compound with moments on an open d shell can be several times too narrow."]}, "run_times": {"this_property": ["HSE06 single point (14 atoms, 24 k-points, spin-polarised): 42 s on 16 vCPUs (AMD EPYC).", "HSE06 DFPT permittivity and Born charges with their ground state (14 atoms, 24 k-points, spin-polarised): 53 min on 32 vCPUs (AMD EPYC).", "PBEsol+U single point, 12 runs (14 atoms, spin-polarised): from 13 s (25 k-points, light settings) to 40 s (36 k-points) on 4 vCPUs, summing to 4.9 min.", "PBEsol+U single point, 2 runs (14 atoms, spin-polarised): 18 s (144 k-points) and 40 s (360 k-points) on 16 vCPUs (AMD EPYC).", "PBEsol+U search for the lowest filling of the orbitals, 2 runs (14 atoms, 10 k-points, spin-polarised, light settings): 18 s each on 4 vCPUs.", "PBEsol+U single point with band energies, 5 runs (14 atoms, 360 k-points, spin-polarised): from 37 s (bands at 11 k-points) to 60 s (bands at 207 k-points) on 16 vCPUs (AMD EPYC), summing to 3.7 min.", "HSE06 DFPT permittivity and Born charges with their ground state (14 atoms, 120 k-points, further k-points of its own for the field's response, spin-polarised): 1.9 h on 32 vCPUs (AMD EPYC).", "Together these used 90 vCPU-hours."]}}